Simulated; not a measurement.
{"formula": "Mo2O3(PO4)2", "space_group": "P2_1/m", "property": "relaxed structure and formation energy", "method": {"name": "r²SCAN", "program": "dft", "known_error": "On oxides and halides in our tests, it missed measured formation enthalpies by 0.07 eV per atom and volumes by 1% on average. Its competing phases and elements may have used any of our builds. Put on one zero, their energies agreed within 0.13 meV per atom in nine of ten, but about one magnetic run in fifty ended in another state."}, "notes": ["A learned potential took the relaxation's first steps, and DFT finished it. No distortion of lower symmetry was looked for, except any that an order of spins or orbitals brings, so the crystal may be unstable against one.", "The hull is built from a list of measured and predicted phases of these elements, in the same method. Most of those were relaxed by a learned potential and then loosely by DFT, which in a few left the potential's cell as it was.", "In our tests the cohesive energies of 22 transition metals missed by 0.4 eV per atom on average, and a compound carries its elements' errors in proportion.", "A label such as Mo1 counts that element's sites, in the structure's order.", "The formation energy is relative to bcc Mo, black P (measured enthalpies usually start from red P or else from white P, which lies higher) and O₂ molecules.", "The gap in r²SCAN is typically 20 to 30% too narrow, by our tests."], "structure": {"cell": {"a": 7.844, "b": 12.548, "c": 8.545, "beta": 108.11}, "sites": [["Mo", "2e", 0.1895, 0.25, 0.6599], ["Mo", "2e", 0.7651, 0.25, 0.3183], ["Mo", "4f", 0.2323, 0.0009, 0.1524], ["P", "2e", 0.1733, 0.25, 0.2527], ["P", "2e", 0.6369, 0.25, 0.9134], ["P", "4f", 0.3166, 0.0078, 0.7636], ["O", "2a", 0, 0, 0], ["O", "2e", 0.1321, 0.25, 0.8321], ["O", "2e", 0.2603, 0.25, 0.4362], ["O", "2e", 0.4555, 0.25, 0.7802], ["O", "2e", 0.5943, 0.25, 0.395], ["O", "2e", 0.6102, 0.25, 0.0849], ["O", "2e", 0.9564, 0.25, 0.5148], ["O", "2e", 0.9715, 0.25, 0.2013], ["O", "4f", 0.1784, 0.5241, 0.3226], ["O", "4f", 0.2155, 0.5963, 0.6963], ["O", "4f", 0.2161, 0.0971, 0.6453], ["O", "4f", 0.2372, 0.1524, 0.1711], ["O", "4f", 0.2571, 0.6512, 0.1048], ["O", "4f", 0.3173, 0.0296, 0.9358], ["O", "4f", 0.4951, -0.0003, 0.256]], "relaxed_in": "r²SCAN", "before_relaxation": {"source": "a calculated one from the Materials Project", "space_group": "P2_1/m", "cell": {"a": 7.992, "b": 12.692, "c": 8.726, "beta": 108.64}, "sites": [["Mo", "2e", 0.1943, 0.25, 0.6578], ["Mo", "2e", 0.7692, 0.25, 0.3174], ["Mo", "4f", 0.2333, 0.0014, 0.1498], ["P", "2e", 0.174, 0.25, 0.2528], ["P", "2e", 0.6388, 0.25, 0.9141], ["P", "4f", 0.3166, 0.0071, 0.7642], ["O", "2a", 0, 0, 0], ["O", "2e", 0.1336, 0.25, 0.8272], ["O", "2e", 0.2637, 0.25, 0.4343], ["O", "2e", 0.4577, 0.25, 0.7829], ["O", "2e", 0.5986, 0.25, 0.3936], ["O", "2e", 0.6151, 0.25, 0.0845], ["O", "2e", 0.9614, 0.25, 0.5121], ["O", "2e", 0.9739, 0.25, 0.2022], ["O", "4f", 0.183, 0.5245, 0.3207], ["O", "4f", 0.2144, 0.5958, 0.695], ["O", "4f", 0.221, 0.0969, 0.6452], ["O", "4f", 0.2353, 0.153, 0.1702], ["O", "4f", 0.2574, 0.6514, 0.1048], ["O", "4f", 0.314, 0.0288, 0.9329], ["O", "4f", 0.4956, 0.0019, 0.2513]]}}, "values": {"formation_energy_eV_per_atom": -2.179, "energy_above_hull_meV_per_atom": 9, "cohesive_energy_eV_per_atom": 5.46, "band_gap_eV": 1.83, "gap_is_direct": false, "least_direct_gap_eV": 1.87, "density_g_per_cm3": 3.57, "volume_Å3_per_atom": 13.32, "magnetic_order": "none", "dimensions_of_bonding": 3, "is_polar": false, "nearest_neighbours_Å": {"P–O": 1.49, "Mo–O": 1.66}, "neighbours": {"Mo1": "6 O at 1.67 to 2.15 Å [MoO₆ octahedron, uneven bonds, angles 83 to 97°]", "Mo2 and Mo3": "6 O (1 at 1.66 to 1.67 and 5 at 1.87 to 2.18 Å) [MoO₆ octahedron, uneven bonds, angles 80 to 100°]", "P1, P2 and P3": "4 O at 1.49 to 1.57 Å", "O1 and O7": "2 Mo at 1.86 to 1.88 Å (161 to 180° apart)", "O2, O5 and O9": "1 Mo at 1.66 to 1.67 Å", "O3, O4, O6, O8, O10, O11, O13 and O15": "1 P at 1.50 to 1.55 Å and 1 Mo at 1.94 to 2.15 Å (P–O–Mo 136 to 164°)", "O12": "1 P at 1.57 Å and 1 Mo at 1.91 Å (P–O–Mo 145°)", "O14": "1 P at 1.49 Å and 1 Mo at 2.18 Å (P–O–Mo 154°)"}, "shortest_distances_of_other_pairs_Å": {"Mo–Mo": 3.68}, "lowest_mixture_of_other_formulas": [{"formula": "Mo4O4(PO4)5", "space_group": "C2/c", "share_of_atoms": 0.88, "formation_energy_eV_per_atom": -2.197, "structure_is_from": "the Materials Project"}, {"formula": "MoO3", "space_group": "P2_1/c", "share_of_atoms": 0.107, "formation_energy_eV_per_atom": -2.069, "structure_is_from": "the Materials Project"}, {"formula": "O2", "space_group": "C2/m", "share_of_atoms": 0.013, "formation_energy_eV_per_atom": -0.028, "structure_is_from": "the Materials Project"}], "energy_above_that_mixture_meV_per_atom": -25}, "measured": ["Measured on Mo2P2O11 (Pnma): volume 13.79 Å³/atom (diffraction)."], "notes_on_the_results": {"notes": ["Through its 6 O, each Mo shares corners with 1 Mo (Mo–O–Mo 161 to 180°) and 4 P. Through its 4 O, each P shares corners with 4 Mo.", "The crystal lies 9 meV per atom above another structure of this formula, one built by analogy with a form of W₂P₂O₁₁, in space group Pnma. That structure has a formation energy of −2.188 eV per atom and 13.3 Å³ per atom, and is listed with 60 atoms in its primitive cell. On its own mesh of k-points, that structure's gap is 2.1 eV in r²SCAN.", "The MoO₃ in the mixture lies 28 meV per atom below a measured form, which is in space group Pnma (COD 9014987).", "Another structure of this formula, one from the Materials Project in space group Pnma, lies 8 meV per atom above the crystal.", "No moments survive from a start with parallel spins.", "The band gap is indirect, from Γ to the zone-boundary point k = (0, 0, 0.5). The least direct gap lies at the zone-boundary point k = (0, 0, 0.5). Here k is in the reciprocal axes of the conventional cell."]}, "run_times": {"relaxation_and_ground_state": ["The learned potential PET-MAD, first guess at the structure, which DFT may not use (60 atoms): 21 s on 4 vCPUs (AMD EPYC).", "r²SCAN single point, 2 runs (60 atoms): 28 s (12 k-points, spin-polarised) and 41 s (48 k-points) on 16 vCPUs (Intel Xeon).", "r²SCAN relaxation (60 atoms, 12 k-points, 7 steps): 30 s on 16 vCPUs (Intel Xeon).", "r²SCAN single point with band energies, 2 runs (60 atoms, 12 k-points): 17 s (bands at 21 k-points) and 68 s (bands at 69 k-points) on 16 vCPUs.", "Together these used 50 vCPU-minutes."]}}